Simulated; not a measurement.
{"formula": "SrLa2O4", "space_group": "Fd-3m", "property": "orbital make-up of the electronic states", "method": {"name": "r²SCAN, with Löwdin's projections of the states", "program": "our DFT code", "known_error": "In our tests on 61 crystals, our DFT code and VASP agreed within 0.05 eV on a centre and 1 point on a share nine times in ten, but another choice of orbitals often changes a share by 10 to 60% of itself, and typically moves a centre by 0.1 eV, or by 0.3 for an early metal's d and 0.7 for a metal's p."}, "notes": ["Our DFT code projects the states on free atoms' orbitals, made orthogonal by Löwdin's method, and our own script averages over energy, so counts and shares are approximate.", "A shell's centre is the mean energy of the middle 80% of its filled states, over all its element's atoms, and its marks are the means around their 10% and 90% points. Its count includes its share of the bonds, so a formally empty shell has one too.", "What a shell has below the lowest energy that is counted, as in the 2s bands of N, O and F, is left out, so its count can be short.", "Energies are from the valence-band top, and states are counted down to −12 eV. A shell may have gaps between its marks, so its centre is a mean and needn't be a level. Weight in a distant band can pull a mark far out, and the centre too.", "The shares of the highest filled and the lowest empty state are means over any states that are degenerate with them. Those within 0.3 eV can differ, since a flatter band nearby can outweigh that state.", "The rest of the states lies in shells that aren't named, such as most elements' outer s, or in no orbital, as between the atoms. At the lowest empty state it is so large that the named shells are a poor description. Most metals' empty p shells aren't projected on, so their neighbours' counts and shares take in part of that weight.", "The empty d shell of Sr is projected on for the shares, and not for the counts.", "The d shells of Sr and La are wide enough to take in part of the neighbours' states, so their weight in the filled states can be too high.", "The f shell of La is empty in the free atom, so its count is mixed in from other states, and its weight in the filled states depends much on the projection.", "The remaining notes are on the crystal's structure and ground state.", "The gap in r²SCAN is typically 20 to 30% too narrow, by our tests."], "caution": "The crystal's structure or ground state is in some doubt; see the notes after the results.", "structure": {"origin_choice": 2, "cell": {"a": 10.321}, "sites": [["Sr", "8a", 0.125, 0.125, 0.125], ["La", "16d", 0.5, 0.5, 0.5], ["O", "32e", 0.264, 0.264, 0.264]], "relaxed_in": "r²SCAN", "starting_structure": "a calculated one from the Materials Project"}, "values": {"filled_shells": {"La 5d": {"electrons_per_atom": 1.2, "centre_eV": -1.38, "lower_mark_eV": -1.9, "upper_mark_eV": -0.5}, "La 4f": {"electrons_per_atom": 0.2, "centre_eV": -0.56, "lower_mark_eV": -1.4, "upper_mark_eV": -0.1}, "O 2p": {"electrons_per_atom": 4.9, "centre_eV": -0.91, "lower_mark_eV": -1.7, "upper_mark_eV": -0.2}}, "shares_within_0.3_eV_of_the_valence_band_top_percent": {"O 2p": 87, "La 4f": 3, "Sr 4d": 2, "La 5d": 2, "the rest": 6}, "shares_within_0.3_eV_of_the_conduction_band_bottom_percent": {"La 5d": 52, "Sr 4d": 8, "O 2p": 6, "La 4f": 1, "the rest": 32}, "shares_of_the_highest_filled_state_percent": {"O 2p": 89, "La 4f": 5, "the rest": 6}, "shares_of_the_lowest_empty_state_percent": {"O 2p": 6, "La 5d": 4, "the rest": 90}}, "ground_state": {"method": "r²SCAN", "program": "our DFT code", "energy_above_hull_meV_per_atom": 72, "magnetic_order": "none"}, "notes_on_the_results": {"notes": ["The remaining notes are on the crystal's structure and ground state.", "Another structure of this formula, one from the Materials Project in space group Pnma, lies 30 meV per atom below the crystal."]}, "run_times": {"this_property": ["Our DFT code, r²SCAN single point with density of states, 2 runs (14 atoms, 5×5×5 k-mesh, 10×10×10 k-mesh for the density of states): 11 s each on 16 vCPUs (AMD EPYC).", "Of these, the runs added for the analysis of the shells (methods run: r²SCAN) used 2.9 vCPU-minutes.", "Of these, the runs added for the analysis of the band edges (methods run: r²SCAN) used 2.9 vCPU-minutes.", "A calculation may also rest on runs that weren't added for it."]}}